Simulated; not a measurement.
{"formula": "Ag3InHfTe4", "space_group": "P-43m", "property": "effective masses", "method": {"name": "r²SCAN+rVV10 without spin–orbit coupling or phonons, as the bare bands' conductivity masses, averaged over each edge's carriers at 300 K", "program": "The DFT code and BoltzTraP2 26.3.1", "known_error": "In our tests against HSE06 with spin–orbit coupling, r²SCAN's mean masses were 8% off for the electrons of 12 semiconductors and 13% off for the holes of nine, which were mostly too light."}, "notes": ["The distance to the next band is the least at one k-point, among the states within 0.1 eV of the edge.", "Spin–orbit coupling on its heavy atoms can change the masses markedly.", "Coordinates of k are in the reciprocal axes of the conventional cell.", "The remaining notes are on the crystal's structure and ground state.", "r²SCAN+rVV10 puts Cu's and Ag's filled d levels too high, so such a compound's gap is typically 0.6 to 1.1 eV too narrow, and can close."], "values": {"electron_mass_mₑ": 0.66, "electron_density_of_states_mass_mₑ": 1.3, "effective_density_of_conduction_states_at_300_K_per_cm3": 3.6e+19, "conduction_bottom_at": "X", "distance_to_the_next_conduction_band_eV": 0.47, "hole_mass_mₑ": 1.7, "hole_density_of_states_mass_mₑ": 7.5, "effective_density_of_valence_states_at_300_K_per_cm3": 5.1e+20, "valence_top_at": "near k = (0.5, 0.16, 0)", "distance_to_the_next_valence_band_eV": 0.16}, "structure": {"cell": {"a": 6.733}, "sites": [["Ag", "3c", 0, 0.5, 0.5], ["In", "1a", 0, 0, 0], ["Hf", "1b", 0.5, 0.5, 0.5], ["Te", "4e", 0.2669, 0.2669, 0.2669]], "relaxed_in": "r²SCAN+rVV10", "starting_structure": "a calculated one from the Open Quantum Materials Database"}, "ground_state": {"method": "r²SCAN+rVV10", "program": "dft", "energy_above_hull_meV_per_atom": 187, "magnetic_order": "none"}, "notes_on_the_results": {"notes": ["The valence band comes within 0.02 eV of its top at X too."]}, "run_times": {"this_property": ["r²SCAN+rVV10 single point with band energies, 2 runs (9 atoms, 32 k-points): 9 s (bands at 1 k-point) and 14 s (bands at 19 k-points) on 4 vCPUs (AMD EPYC).", "r²SCAN+rVV10 single point with band energies, 4 runs (9 atoms, 32 k-points): from 13 s (bands at 94 k-points) to 41 s (bands at 320 k-points) on 16 vCPUs (AMD EPYC), summing to 99 s.", "BoltzTraP2, band interpolation and Boltzmann transport (9 atoms, 5 bands, 328 irreducible k-points): 4 s on 4 vCPUs (AMD EPYC).", "Together these used 28 vCPU-minutes."]}}